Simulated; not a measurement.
{"formula": "LiNiO2", "space_group": "P2_1/c", "property": "magnetic ground state among collinear orders", "method": {"name": "r²SCAN+U (U = 2.4 eV on Ni)", "program": "dft", "known_error": "On oxides and halides with a U in our tests, it told rightly whether a magnet has a net moment or is an antiferromagnet in 158 of 184, missed measured ordered moments by 0.3 μB on average, and gave an order to 10 of 11 that really have none. Its competing phases and elements may have used any of our builds. Put on one zero, their energies agreed within 0.13 meV per atom in nine of ten, but about one magnetic run in fifty ended in another state."}, "notes": ["The moments are spins alone, and a site's is that within a sphere whose radius is about 0.4 of its atom's shortest bond.", "In our tests on oxides, the gap in r²SCAN with a U missed measured ones by 0.5 eV on average, and was about as often too wide as too narrow."], "caution": "Some of these results are doubtful; see the notes after them.", "structure": {"cell": {"a": 4.926, "b": 2.919, "c": 4.887, "beta": 107.5}, "sites": [["Li", "2a", 0, 0, 0], ["Ni", "2d", 0.5, 0, 0.5], ["O", "4e", 0.2758, 0.0506, 0.753]], "relaxed_in": "r²SCAN+U (U = 2.4 eV on Ni)", "starting_structure": "a calculated one from the Open Quantum Materials Database"}, "values": {"magnetic_order": "antiferromagnetic", "kind_of_order_is_decided_in_this_method": true, "net_moment_μB_per_formula_unit": 0.0, "site_moments_μB": {"Ni": [0.98, -0.98], "O": [0.15, -0.15, 0.08, -0.08]}, "list_of_orders": [{"order": "the ground state's order (spins opposed in half of the Ni–Ni pairs at 2.85 Å, all at 4.89 Å and all at 4.93 Å)", "energy_meV_per_magnetic_atom": -3.3}, {"order": "spins opposed in half of the Ni–Ni pairs at 2.85 Å, all at 4.89 Å and none at 4.93 Å", "energy_meV_per_magnetic_atom": -1.9}, {"order": "spins opposed in half of the Ni–Ni pairs at 2.85 Å, none at 4.89 Å and none at 4.93 Å", "energy_meV_per_magnetic_atom": -1.0}, {"order": "spins opposed in half of the Ni–Ni pairs at 2.85 Å, none at 4.89 Å and all at 4.93 Å", "energy_meV_per_magnetic_atom": -0.9}, {"order": "spins opposed in all of the Ni–Ni pairs at 2.85 Å, none at 4.89 Å and all at 4.93 Å", "energy_meV_per_magnetic_atom": -0.8}, {"order": "parallel spins", "energy_meV_per_magnetic_atom": 0}]}, "ground_state": {"method": "r²SCAN+U", "program": "dft", "energy_above_hull_meV_per_atom": 4}, "notes_on_the_results": {"notes": ["By their coarse meshes of k-points, the list's energies can be several meV off.", "Spins are opposed in half of the Ni–Ni pairs at 2.85 Å and in all at 2.92 Å. The spins form alternating (1 1 −1) layers, 2.3 Å apart.", "This is the lowest state found from 11 collinear starts. The list's distances and energies, per Ni, are from rougher runs with fewer k-points, on the structure relaxed from parallel spins. With the two compared states relaxed and with the full k-points, this state lies 3.4 meV per Ni below parallel spins. The list leaves out further states, from −0.7 up.", "The electrons with a U may settle in several states, and this is the lowest that a search found in this cell."]}}